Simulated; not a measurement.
{"formula": "CeNdS3", "space_group": "Pnma", "property": "magnetic ground state among collinear orders", "method": {"name": "r²SCAN", "program": "our DFT code", "known_error": "On compounds of Ce, Yb and the actinides in our tests, it told rightly whether a magnet has a net moment or is an antiferromagnet in 29 of 41, and gave moments to 30 of 43 that have no magnetic order. Its competing phases and elements may have used any of our builds. Put on one zero, their energies agreed within 0.13 meV per atom in nine of ten, but about one magnetic run in fifty ended in another state."}, "notes": ["The moments are spins alone, and a site's is that within a sphere whose radius is about 0.4 of its atom's shortest bond.", "Nd is calculated as trivalent, with its 4f electrons held in the core, so their moment and levels are left out. Its PAW file is pslibrary's, regenerated with an added f projector that was set by agreement with VASP.", "r²SCAN leaves the 4f electron of trivalent Ce at the Fermi level, which can make an insulator a metal. A partly filled 4f shell has several states in r²SCAN, and a calculation can end in one that is up to 0.1 eV per atom above the lowest.", "Beside the open 4f shell of trivalent Ce, Eu or Yb, the gap in r²SCAN usually opens at the 4f levels, and was 4 to 8 times too narrow in our tests on five oxides.", "The moment on Ce is the spin alone, without the orbital moment, which opposes the spin and is usually larger."], "caution": "Some of these results are doubtful; see the notes after them.", "structure": {"cell": {"a": 7.542, "b": 4.093, "c": 15.646}, "sites": [["Ce", "4c", 0.1424, 0.25, 0.2059], ["Nd", "4c", 0.2639, 0.25, 0.9564], ["S", "4c", 0.0117, 0.25, 0.3918], ["S", "4c", 0.1485, 0.25, 0.7805], ["S", "4c", 0.3739, 0.25, 0.5674]], "relaxed_in": "r²SCAN", "starting_structure": "a guess, made by putting other elements into another crystal's structure, and relaxing or resizing it with learned potentials"}, "values": {"magnetic_order_without_the_4f_moments_of_Nd": "ferromagnetic", "kind_of_order_is_decided_in_this_method": false, "net_moment_without_the_4f_moments_of_Nd_μB_per_formula_unit": 1.0, "magnetisation_without_the_4f_moments_of_Nd_T": 0.097, "site_moments_without_the_4f_moments_of_Nd_μB": {"Ce": 0.98}, "list_of_orders": [{"order": "parallel spins", "energy_meV_per_magnetic_atom": 0}, {"order": "spins opposed in none of the Ce–Ce pairs at 4.02 Å, all at 4.09 Å, all at 5.73 Å and half at 7.09 Å", "energy_meV_per_magnetic_atom": 1.1}, {"order": "spins opposed in all of the Ce–Ce pairs at 4.02 Å, all at 4.09 Å, none at 5.73 Å and half at 7.09 Å", "energy_meV_per_magnetic_atom": 1.8}, {"order": "spins opposed in half of the Ce–Ce pairs at 4.02 Å, all at 4.09 Å, half at 5.73 Å and half at 7.09 Å", "energy_meV_per_magnetic_atom": 2.7}]}, "ground_state": {"method": "r²SCAN", "program": "our DFT code", "energy_above_hull_meV_per_atom": 0}, "notes_on_the_results": {"notes": ["By their coarse meshes of k-points, the list's energies can be several meV off.", "Learned potentials relaxed some other structures of this formula and put them higher, and DFT didn't calculate them, so one may still be lower.", "The magnetic order is undecided, since the lowest states are too close to rank with confidence. One of them has opposed spins and no net moment, and the values are for another. The pairs that S bridges at over 140° are Ce–S–Ce at 5.73 Å (158°).", "No state is clearly lower than this one, of those found from 13 collinear starts. The list's distances and energies, per Ce, are from rougher runs with fewer k-points, on the structure relaxed from parallel spins. With the two compared states relaxed and with the full k-points, the best other state (spins opposed in none of the pairs at 4.02 Å, half at 4.09 Å, half at 5.73 Å and 1/4 at 7.09 Å) lies 0.7 meV per Ce lower. That is so slight that parallel spins are shown by convention. The best other state turns over less often than the simplest orders do, as with two layers up and two down, or unevenly, as with one spin in four. Against parallel spins, the lowest of the simplest lies at +1.1 meV per Ce in the rougher runs. The gap depends on the order: in r²SCAN and on the same k-points, another state, with opposed spins and no net moment, has a gap that is 0.09 eV wider. The list leaves out further states, from +5.7 up."]}}